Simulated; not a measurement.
{"material": "amorphous SiO₂/largely crystalline HfO₂ with an oxide layer of Ta", "family": "dipole layers between amorphous silica and largely crystalline hafnia", "design": {"dopant": "Ta", "codopant": null, "share": 50}, "added_cations_1e14_per_cm2": {"Ta": 7.26}, "method": "Learned potentials made this structure. NEP89 quenched the two films, and PET-MAD relaxed them, and then, with every mass set to 25 u, melted the middle of the stack at 5000 K, held it at 3200 K for 4.5 ps, cooled it to 1400 K in 9 ps and then to 100 K, and relaxed it. r²SCAN at 500 eV (PAW, Γ point, dipole correction) then relaxed it for up to 12 steps, towards 0.12 eV/Å. Atoms tagged 0 stayed where the potentials put them, and those tagged 2 moved as one body. The undoped stacks' and crystalline oxides' values were calculated beforehand in the DFT code, with the same PAW files. A threshold shift is the vacuum step of a blank, which is the same stack with a layer of HfO₂, less this stack's.", "check_against_measurements": "This method missed its check: for six elements, differences between mean shifts were 0.32 V off, where 0.25 was allowed and predicting no change gives 0.44. That supports a large change's direction, and not its size. The other quantities are unchecked.", "limits": "There is no silicon channel, gate metal or fixed charge, and the layer was put at the interface by hand. The potentials have no explicit long-range electrostatics. PET-MAD's energies favour large dipoles more than r²SCAN's do, so it probably exaggerates differences between layers. The slab's free faces can set its gap. The melt's height is fixed by an assumed volume for each oxide, which the added thickness mostly repeats.", "note": "This is one small glass. Its step scatters from glass to glass by 0.6 to 1.2 V, depending on the layer, so only the mean of many is a prediction. A state's shares are as the DFT code divides it among the atoms, and another division would give other shares.", "zero_of_the_shifts": "The blank only adds HfO₂ to HfO₂, which should shift nothing, yet its vacuum step lies 0.26 ± 0.05 V from that of the stack with no layer, for an unknown cause. So the zero of these shifts is unsure by about that much, and those from the blank were mostly more negative than the measured ones. This layer's mean shift is negative from the blank and positive from the stack with no layer, so the calculation doesn't show which way it moves a threshold.", "threshold_shift_of_all_cells_V": {"mean": -0.119, "standard_error": 0.067, "cells": 127, "mean_from_the_stack_with_no_layer": 0.142}, "r2SCAN": {"vacuum_step_hafnia_less_silica_eV": -1.664, "slab_gap_eV": 3.462, "highest_filled_state_shares": {"O": 0.94, "Si": 0.0, "Hf": 0.05, "Ta": 0.0}, "lowest_empty_state_shares": {"O": 0.32, "Si": 0.01, "Hf": 0.03, "Ta": 0.64}, "threshold_shift_V": 0.648, "largest_force_left_eV_per_angstrom": 0.063, "dopants": {"Ta": {"effective_coordination_number": 5.01, "oxygen_bond_angstrom": 1.933, "share_of_its_oxygens_on_Si": 0.41, "share_of_its_oxygens_on_Hf": 0.28}}, "Si_O_Si_bridges": 40, "oxygens_on_one_Si": 16, "O_O_bonds": 0}, "structure_from_the_learned_potentials": {"cell_angstrom": [10.5, 10.5, 30.0], "elements": "O Si O O O Si Si Si Si O O Si O O O O Si O O O O O O Si O Si O O O O O Si O O O O Si O O Si O O Si O Si Si O O O Si Si Si Si O Si Si O Si O O O Si Si O O O O O O O O O O Hf O O O Hf Hf Hf O O O Hf O O O O Hf Hf Hf Hf O Hf Hf O O O O O Hf Hf O O O Hf Hf Hf O O O O O O O Hf O O O O O O O Hf O O Hf Hf Hf O O Hf O O O O Hf O O O O O O Hf O O Ta O Ta O O O O O O O O Ta O O Ta Ta Ta O Ta O O O O O O Ta", "tags": "1001110111111100000110001101011101111010101110000101000111010000011100012222111221212111111121221122212122212222111211122112121221112211221122121111111111111111111111111111", "positions_angstrom": [[2.943, 2.794, 16.396], [4.524, 10.298, 5.94], [1.972, 4.996, 6.486], [1.722, 2.033, 14.124], [2.552, 4.649, 11.263], [2.069, 6.104, 16.982], [3.104, 3.962, 7.056], [6.04, 7.946, 13.796], [6.216, 3.552, 9.995], [9.482, 7.11, 10.564], [9.186, 6.008, 13.044], [2.904, 0.502, 11.388], [0.632, 4.4, 13.435], [6.246, 6.026, 17.104], [4.598, 0.019, 7.578], [3.506, 0.895, 5.276], [0.924, 6.164, 6.951], [7.426, 4.479, 6.333], [9.435, 8.549, 8.65], [3.57, 9.613, 19.13], [3.242, 0.103, 9.83], [1.912, 10.171, 6.881], [0.801, 6.593, 8.52], [9.848, 1.529, 6.284], [7.542, 7.773, 14.415], [1.791, 8.355, 11.589], [3.828, 8.836, 5.716], [6.664, 1.983, 9.896], [4.62, 3.964, 6.389], [3.326, 7.901, 11.648], [4.542, 6.182, 10.209], [10.487, 7.668, 9.426], [3.237, 8.404, 8.234], [1.237, 5.543, 15.717], [5.809, 7.499, 12.234], [1.147, 8.541, 10.117], [2.588, 1.538, 15.376], [7.57, 10.186, 7.533], [3.655, 5.942, 16.621], [2.565, 8.672, 6.76], [9.129, 2.474, 10.577], [9.697, 3.078, 6.69], [4.965, 6.876, 16.453], [5.142, 8.784, 9.884], [4.755, 7.594, 10.974], [2.15, 1.126, 6.159], [9.974, 0.565, 7.597], [9.91, 5.659, 6.567], [6.497, 2.114, 6.92], [3.702, 4.781, 10.111], [7.138, 0.727, 6.349], [7.957, 1.344, 10.654], [8.919, 4.444, 7.038], [8.658, 4.427, 8.657], [4.135, 9.626, 8.862], [8.893, 4.057, 10.239], [4.737, 3.615, 10.595], [10.099, 6.222, 11.751], [6.092, 4.233, 8.535], [2.274, 1.981, 11.563], [2.488, 2.455, 7.055], [8.942, 10.105, 8.415], [6.124, 3.7, 6.992], [1.508, 7.546, 6.277], [8.492, 1.073, 5.504], [7.383, 4.339, 10.827], [8.591, 0.077, 9.911], [5.794, 9.539, 13.868], [3.309, 4.565, 8.521], [6.03, 0.002, 5.404], [0.724, 1.404, 5.427], [1.746, 7.635, 17.367], [3.599, 2.751, 22.906], [5.349, 3.868, 23.187], [0.102, 5.278, 22.705], [5.342, 5.239, 24.656], [1.827, 4.548, 20.908], [7.068, 0.161, 20.551], [7.121, 5.124, 20.582], [7.102, 1.285, 24.296], [7.1, 0.028, 22.715], [8.662, 1.438, 20.354], [1.848, 10.489, 24.668], [5.253, 2.728, 19.168], [7.097, 8.002, 22.897], [5.286, 9.402, 21.091], [1.746, 9.47, 21.028], [4.382, 0.455, 12.089], [1.906, 8.433, 19.185], [3.544, 0.44, 20.674], [10.478, 5.335, 20.389], [2.084, 3.131, 18.251], [3.588, 5.279, 22.705], [9.127, 2.766, 18.816], [8.853, 3.867, 23.19], [8.846, 5.241, 24.657], [1.951, 1.466, 21.27], [5.632, 6.448, 20.202], [8.855, 10.489, 24.667], [5.35, 10.49, 24.67], [5.347, 9.12, 23.197], [3.699, 5.324, 20.533], [3.596, 0.027, 22.713], [1.681, 5.109, 18.208], [0.102, 2.752, 22.908], [3.593, 6.53, 24.291], [1.85, 3.869, 23.193], [0.283, 0.629, 20.721], [0.101, 0.029, 22.709], [0.096, 8.003, 22.9], [5.353, 2.432, 24.716], [1.842, 7.682, 24.72], [8.891, 4.077, 21.077], [7.057, 3.921, 18.892], [5.411, 1.428, 20.757], [3.601, 1.282, 24.296], [7.289, 9.807, 16.256], [8.476, 6.571, 20.371], [8.88, 0.711, 17.759], [1.852, 2.431, 24.724], [5.347, 7.679, 24.718], [9.849, 10.091, 15.566], [0.41, 2.26, 17.09], [7.094, 6.532, 24.286], [3.895, 4.205, 18.904], [7.092, 5.278, 22.701], [5.131, 8.234, 19.37], [8.848, 9.12, 23.193], [0.102, 1.28, 24.297], [5.464, 2.706, 13.145], [0.327, 7.286, 19.868], [8.973, 8.195, 19.445], [7.104, 2.753, 22.903], [8.843, 7.682, 24.717], [5.666, 2.964, 16.883], [8.231, 2.799, 16.887], [1.845, 9.12, 23.194], [3.595, 8.002, 22.906], [5.345, 4.018, 21.025], [6.344, 1.024, 18.496], [1.846, 5.24, 24.667], [8.851, 2.432, 24.723], [8.975, 9.488, 21.012], [0.095, 6.534, 24.29], [7.397, 0.845, 12.11], [4.937, 8.16, 17.39], [8.715, 8.548, 15.716], [3.42, 1.781, 19.039], [5.85, 0.806, 13.208], [5.094, 7.157, 14.856], [9.71, 4.632, 18.724], [0.922, 7.112, 12.253], [6.327, 4.434, 14.953], [7.074, 9.007, 19.304], [1.948, 0.3, 16.211], [0.466, 10.015, 18.774], [10.145, 7.487, 14.988], [4.902, 3.112, 14.888], [6.598, 1.508, 14.976], [1.888, 9.906, 12.106], [7.169, 1.087, 16.788], [0.21, 0.416, 17.041], [10.155, 5.638, 14.681], [3.275, 7.134, 19.855], [7.136, 4.431, 16.62], [0.489, 2.327, 19.493], [3.484, 4.048, 14.001], [10.15, 4.784, 10.947], [4.118, 1.253, 14.834], [8.781, 5.094, 15.816], [8.928, 7.913, 17.438], [2.116, 3.482, 12.805]]}, "structure_after_r2SCAN": {"cell_angstrom": [10.5, 10.5, 30.0], "elements": "O Si O O O Si Si Si Si O O Si O O O O Si O O O O O O Si O Si O O O O O Si O O O O Si O O Si O O Si O Si Si O O O Si Si Si Si O Si Si O Si O O O Si Si O O O O O O O O O O Hf O O O Hf Hf Hf O O O Hf O O O O Hf Hf Hf Hf O Hf Hf O O O O O Hf Hf O O O Hf Hf Hf O O O O O O O Hf O O O O O O O Hf O O Hf Hf Hf O O Hf O O O O Hf O O O O O O Hf O O Ta O Ta O O O O O O O O Ta O O Ta Ta Ta O Ta O O O O O O Ta", "tags": "1001110111111100000110001101011101111010101110000101000111010000011100012222111221212111111121221122212122212222111211122112121221112211221122121111111111111111111111111111", "positions_angstrom": [[3.26, 2.923, 16.24], [4.524, 10.298, 5.94], [1.972, 4.996, 6.486], [2.008, 2.014, 14.041], [2.598, 4.714, 11.216], [2.387, 6.253, 16.785], [3.104, 3.962, 7.056], [6.297, 8.058, 13.626], [6.246, 3.565, 9.995], [9.518, 7.14, 10.574], [9.3, 5.993, 13.028], [2.928, 0.537, 11.372], [0.737, 4.351, 13.407], [6.538, 6.174, 17.016], [4.598, 0.019, 7.578], [3.506, 0.895, 5.276], [0.924, 6.164, 6.951], [7.426, 4.479, 6.333], [9.435, 8.549, 8.65], [3.909, 9.802, 18.92], [3.254, 0.098, 9.83], [1.912, 10.171, 6.881], [0.801, 6.593, 8.52], [9.848, 1.529, 6.284], [7.852, 8.039, 14.113], [1.874, 8.356, 11.554], [3.828, 8.836, 5.716], [6.705, 2.002, 9.887], [4.62, 3.964, 6.389], [3.412, 7.902, 11.592], [4.63, 6.195, 10.155], [10.509, 7.689, 9.419], [3.237, 8.404, 8.234], [1.534, 5.665, 15.549], [5.965, 7.571, 12.103], [1.174, 8.558, 10.108], [2.896, 1.601, 15.304], [7.57, 10.186, 7.533], [3.967, 6.053, 16.42], [2.565, 8.672, 6.76], [9.172, 2.49, 10.572], [9.697, 3.078, 6.69], [5.277, 6.995, 16.304], [5.195, 8.812, 9.828], [4.845, 7.614, 10.906], [2.15, 1.126, 6.159], [9.974, 0.565, 7.597], [9.91, 5.659, 6.567], [6.497, 2.114, 6.92], [3.757, 4.813, 10.077], [7.138, 0.727, 6.349], [8.002, 1.364, 10.639], [8.919, 4.444, 7.038], [8.658, 4.427, 8.657], [4.135, 9.626, 8.862], [8.918, 4.066, 10.229], [4.764, 3.634, 10.592], [10.169, 6.222, 11.71], [6.092, 4.233, 8.535], [2.254, 2.005, 11.471], [2.488, 2.455, 7.055], [8.942, 10.105, 8.415], [6.124, 3.7, 6.992], [1.508, 7.546, 6.277], [8.492, 1.073, 5.504], [7.413, 4.354, 10.827], [8.614, 0.083, 9.908], [5.88, 9.607, 13.768], [3.309, 4.565, 8.521], [6.03, 0.002, 5.404], [0.724, 1.404, 5.427], [2.087, 7.793, 17.141], [3.933, 2.974, 22.696], [5.683, 4.09, 22.977], [0.436, 5.501, 22.495], [5.676, 5.461, 24.446], [2.153, 4.724, 20.709], [7.393, 0.341, 20.344], [7.458, 5.343, 20.385], [7.436, 1.508, 24.087], [7.434, 0.251, 22.505], [8.991, 1.62, 20.165], [2.182, 10.711, 24.459], [5.575, 2.91, 19.007], [7.43, 8.225, 22.688], [5.614, 9.598, 20.882], [2.081, 9.653, 20.806], [4.407, 0.597, 12.072], [2.252, 8.616, 18.947], [3.869, 0.628, 20.469], [10.814, 5.539, 20.168], [2.394, 3.295, 18.075], [3.921, 5.501, 22.496], [9.436, 2.925, 18.622], [9.187, 4.089, 22.98], [9.18, 5.464, 24.447], [2.263, 1.641, 21.057], [5.954, 6.646, 20.021], [9.188, 10.712, 24.457], [5.684, 10.712, 24.46], [5.681, 9.342, 22.987], [4.028, 5.516, 20.322], [3.93, 0.25, 22.503], [2.023, 5.283, 18.038], [0.436, 2.974, 22.698], [3.927, 6.752, 24.081], [2.184, 4.092, 22.984], [0.609, 0.778, 20.511], [0.435, 0.252, 22.499], [0.429, 8.226, 22.691], [5.687, 2.654, 24.506], [2.176, 7.905, 24.51], [9.217, 4.292, 20.871], [7.393, 4.102, 18.704], [5.738, 1.624, 20.592], [3.935, 1.505, 24.087], [7.578, 9.957, 16.074], [8.82, 6.755, 20.064], [9.176, 0.852, 17.578], [2.186, 2.654, 24.514], [5.681, 7.902, 24.509], [10.165, 10.286, 15.339], [0.714, 2.414, 16.816], [7.428, 6.755, 24.076], [4.216, 4.378, 18.712], [7.426, 5.5, 22.491], [5.47, 8.419, 19.167], [9.181, 9.342, 22.983], [0.435, 1.503, 24.087], [5.64, 2.836, 13.042], [0.676, 7.469, 19.64], [9.341, 8.415, 19.198], [7.437, 2.975, 22.693], [9.177, 7.904, 24.508], [5.944, 3.086, 16.759], [8.511, 2.936, 16.706], [2.179, 9.342, 22.984], [3.929, 8.225, 22.697], [5.681, 4.224, 20.82], [6.669, 1.181, 18.358], [2.18, 5.462, 24.457], [9.185, 2.655, 24.514], [9.308, 9.673, 20.806], [0.429, 6.756, 24.08], [7.466, 0.877, 12.096], [5.212, 8.31, 17.194], [9.026, 8.748, 15.466], [3.748, 1.969, 18.859], [5.907, 0.888, 13.179], [5.472, 7.204, 14.718], [10.104, 4.75, 18.523], [1.015, 7.086, 12.204], [6.53, 4.594, 14.848], [7.412, 9.176, 19.112], [2.299, 0.38, 16.183], [0.707, 10.109, 18.582], [10.412, 7.601, 14.801], [5.105, 3.3, 14.752], [6.849, 1.657, 14.835], [1.97, 9.899, 12.103], [7.442, 1.231, 16.619], [0.489, 0.581, 16.853], [10.393, 5.733, 14.599], [3.605, 7.324, 19.648], [7.384, 4.563, 16.505], [0.816, 2.411, 19.22], [3.633, 4.143, 13.864], [10.193, 4.794, 10.904], [4.427, 1.349, 14.768], [9.032, 5.28, 15.786], [9.228, 8.125, 17.198], [2.234, 3.504, 12.728]]}, "run_times": ["melt and quench of 2 cells with the learned potential PET-MAD, 64 runs (172 atoms): 2,169 to 5,211 s each on 4 vCPUs (AMD EPYC, Intel Xeon).", "r²SCAN relaxation, 128 runs (172 atoms): 123 to 933 s each on 16 vCPUs (AMD EPYC, Intel Xeon).", "HSE06 single point, 4 runs (172 atoms): 501 to 856 s each on 16 vCPUs (AMD EPYC, Intel Xeon)."]}